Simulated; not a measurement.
{"formula": "YAgGa5", "space_group": "P4/mmm", "property": "Bader charges", "method": {"name": "r²SCAN, with Bader's analysis of the density", "program": "our DFT code", "known_error": "In our tests on over 100 crystals, our DFT code's and VASP's mean charges of an element differed by 0.01 e in the median, and by about 0.3 e at most, in perchlorates, where our DFT code's match a calculation with all the electrons."}, "notes": ["Sites are numbered by element in the order of the structure's list, and are given only where an element's atoms differ by 0.05 e or more.", "A Bader charge is not an oxidation state: in a salt it's usually smaller, and in an alloy it also counts how the atoms share the space.", "Our own script averages the atoms' charges, and gives any maximum of the density on a bond between two like atoms of a non-metal or metalloid to those atoms.", "Electrons between the atoms, as in an electride, count as an atom's unless the density has a maximum there."], "structure": {"cell": {"a": 4.45, "c": 6.844}, "sites": [["Y", "1a", 0, 0, 0], ["Ag", "1b", 0, 0, 0.5], ["Ga", "1c", 0.5, 0.5, 0], ["Ga", "4i", 0, 0.5, 0.2912]], "relaxed_in": "r²SCAN", "starting_structure": "a calculated one from the Alexandria database"}, "values": {"mean_charges_e": {"Y": 1.53, "Ag": -0.58, "Ga": -0.19}, "charges_of_unlike_sites_e": {"Ga1": -0.39, "Ga2": -0.14}, "mean_basin_volumes_Å3": {"Y": 15.3, "Ag": 19.5, "Ga": 20.1}}, "ground_state": {"method": "r²SCAN", "program": "our DFT code", "energy_above_hull_meV_per_atom": 102, "magnetic_order": "none"}, "run_times": {"this_property": ["Our DFT code, r²SCAN single point with Bader charges (7 atoms, 640 k-points): 12 s on 4 vCPUs (AMD EPYC)."]}}